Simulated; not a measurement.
{"series": "The cleavage of C40 crystals on (0 0 0 1)", "what_changes": "the crystal", "about": "These values are gathered from the members' own records, and the series may have further members that aren't given here. A pair of members is compared in the methods that have both. The methods disagree on it if two put it in opposite orders, each by more than any stated margin, and it's otherwise too close to tell if one is within that margin. Signs are counted likewise. A percentage is null where the mean size is within the margin. Agreement between methods doesn't show that they're right.", "quantities": [{"quantity": "the lowest relaxed work of separation, in J/m²", "methods_and_checks": [{"for": ["TiSi2", "VSi2", "NbSi2", "MoSi2", "TaSi2"], "about": "The work of separation is the energy to part the crystal at a cut, per unit area, and so is the sum of the two new faces' energies. The rigid one moves the two sides apart with no atom relaxed, and the traction is its slope with the opening. r²SCAN relaxed a member in VASP 6.6.1 (a patched build), and any other functional is a single point on its structures, strained to its own lattice but for HSE06 and r²SCAN+rVV10. The main method missed its check against published measurements, most of them taken from abstracts or at second hand: Griffith's toughness was off by 64% (1.3 MPa√m) at the median of 12 measured planes of metallic crystals, and too low in 9, as plastic flow adds to the real one, and the order was right in 60% of the pairs whose measurements differ by over 30%. The plane of lowest toughness was one that is seen to cleave most readily in 36 of 47 crystals."}, {"for": ["CrSi2"], "about": "The work of separation is the energy to part the crystal at a cut, per unit area, and so is the sum of the two new faces' energies. The rigid one moves the two sides apart with no atom relaxed, and the traction is its slope with the opening. r²SCAN relaxed a member in VASP 6.6.1 (a patched build), and any other functional is a single point on its structures, strained to its own lattice but for HSE06 and r²SCAN+rVV10. On the cases calculated so far, the main method missed its check against published measurements, most of them taken from abstracts or at second hand: Griffith's toughness was off by 31% (0.18 MPa√m) at the median of 37 measured planes of brittle crystals, and too low in 25, and the order was right in 92% of the pairs whose measurements differ by over 30%. The plane of lowest toughness was one that is seen to cleave most readily in 36 of 47 crystals."}], "members": [{"member": "TiSi2", "r2SCAN": 3.74, "PBEsol": 4.0, "RPBE": 3.27, "r2SCAN+rVV10": 4.21}, {"member": "VSi2", "note": "From either of two starts, a single point for PBEsol's value kept under half the moments of the state that it repeats, so it may be another magnetic state's. From either of two starts, a single point for RPBE's value kept under half the moments of the state that it repeats, so it may be another magnetic state's. r²SCAN gave the host's atoms at the faces moments of up to 1.29 μB, though the crystal isn't a magnet. It tends to overstate metals' magnetism.", "r2SCAN": 4.15, "PBEsol": 4.78, "RPBE": 3.87, "r2SCAN+rVV10": 4.68}, {"member": "CrSi2", "r2SCAN": 3.59, "PBEsol": 4.34, "r2SCAN+rVV10": 4.15, "HSE06": 3.21}, {"member": "NbSi2", "note": "From either of two starts, a single point for PBEsol's value kept under half the moments of the state that it repeats, so it may be another magnetic state's. From either of two starts, a single point for RPBE's value kept under half the moments of the state that it repeats, so it may be another magnetic state's. r²SCAN gave the host's atoms at the faces moments of up to 0.24 μB, though the crystal isn't a magnet. It tends to overstate metals' magnetism.", "r2SCAN": 4.79, "PBEsol": 5.03, "RPBE": 4.22, "r2SCAN+rVV10": 5.3}, {"member": "MoSi2", "note": "This crystal was treated as a metal, though r²SCAN gives it a gap of about 0.2 eV, so no hybrid was run.", "r2SCAN": 4.24, "PBEsol": 4.57, "RPBE": 3.72, "r2SCAN+rVV10": 4.8}, {"member": "TaSi2", "r2SCAN": 5.02, "PBEsol": 5.21, "RPBE": 4.38, "r2SCAN+rVV10": 5.55}], "agreement": {"margin": 0.03, "all methods": {"on_each_member's_sign": {"agree": 6, "disagree": 0}, "on_each_pair's_order": {"agree": 13, "disagree": 2}}, "PBEsol against r2SCAN": {"on_each_member's_sign": {"agree": 6, "disagree": 0}, "on_each_pair's_order": {"agree": 13, "disagree": 2}, "mean_difference": 0.4, "mean_absolute_difference_as_percent_of_the_mean_size": 9.4, "mean_absolute_difference_in_changes_between_members_as_percent_of_their_mean_size": 38.9}, "r2SCAN+rVV10 against r2SCAN": {"on_each_member's_sign": {"agree": 6, "disagree": 0}, "on_each_pair's_order": {"agree": 15, "disagree": 0}, "mean_difference": 0.527, "mean_absolute_difference_as_percent_of_the_mean_size": 12.4, "mean_absolute_difference_in_changes_between_members_as_percent_of_their_mean_size": 5.8}, "RPBE against r2SCAN": {"on_each_member's_sign": {"agree": 5, "disagree": 0}, "on_each_pair's_order": {"agree": 9, "disagree": 1}, "mean_difference": -0.496, "mean_absolute_difference_as_percent_of_the_mean_size": 11.3, "mean_absolute_difference_in_changes_between_members_as_percent_of_their_mean_size": 25.6}}}, {"quantity": "the rigid work of separation, in J/m²", "methods_and_checks": [{"for": ["TiSi2", "VSi2", "NbSi2", "MoSi2", "TaSi2"], "about": "The work of separation is the energy to part the crystal at a cut, per unit area, and so is the sum of the two new faces' energies. The rigid one moves the two sides apart with no atom relaxed, and the traction is its slope with the opening. r²SCAN relaxed a member in VASP 6.6.1 (a patched build), and any other functional is a single point on its structures, strained to its own lattice but for HSE06 and r²SCAN+rVV10. The main method missed its check against published measurements, most of them taken from abstracts or at second hand: Griffith's toughness was off by 64% (1.3 MPa√m) at the median of 12 measured planes of metallic crystals, and too low in 9, as plastic flow adds to the real one, and the order was right in 60% of the pairs whose measurements differ by over 30%. The plane of lowest toughness was one that is seen to cleave most readily in 36 of 47 crystals."}, {"for": ["CrSi2"], "about": "The work of separation is the energy to part the crystal at a cut, per unit area, and so is the sum of the two new faces' energies. The rigid one moves the two sides apart with no atom relaxed, and the traction is its slope with the opening. r²SCAN relaxed a member in VASP 6.6.1 (a patched build), and any other functional is a single point on its structures, strained to its own lattice but for HSE06 and r²SCAN+rVV10. On the cases calculated so far, the main method missed its check against published measurements, most of them taken from abstracts or at second hand: Griffith's toughness was off by 31% (0.18 MPa√m) at the median of 37 measured planes of brittle crystals, and too low in 25, and the order was right in 92% of the pairs whose measurements differ by over 30%. The plane of lowest toughness was one that is seen to cleave most readily in 36 of 47 crystals."}], "members": [{"member": "TiSi2", "r2SCAN": 3.81, "PBEsol": 4.06, "RPBE": 3.33, "r2SCAN+rVV10": 4.28}, {"member": "VSi2", "note": "From either of two starts, a single point for PBEsol's value kept under half the moments of the state that it repeats, so it may be another magnetic state's. From either of two starts, a single point for RPBE's value kept under half the moments of the state that it repeats, so it may be another magnetic state's. r²SCAN gave the host's atoms at the faces moments of up to 1.29 μB, though the crystal isn't a magnet. It tends to overstate metals' magnetism.", "r2SCAN": 4.26, "PBEsol": 4.92, "RPBE": 3.99, "r2SCAN+rVV10": 4.79}, {"member": "CrSi2", "r2SCAN": 3.79, "PBEsol": 4.64, "r2SCAN+rVV10": 4.36}, {"member": "NbSi2", "note": "From either of two starts, a single point for PBEsol's value kept under half the moments of the state that it repeats, so it may be another magnetic state's. From either of two starts, a single point for RPBE's value kept under half the moments of the state that it repeats, so it may be another magnetic state's. r²SCAN gave the host's atoms at the faces moments of up to 0.24 μB, though the crystal isn't a magnet. It tends to overstate metals' magnetism.", "r2SCAN": 4.91, "PBEsol": 5.15, "RPBE": 4.35, "r2SCAN+rVV10": 5.43}, {"member": "MoSi2", "note": "This crystal was treated as a metal, though r²SCAN gives it a gap of about 0.2 eV, so no hybrid was run.", "r2SCAN": 4.62, "PBEsol": 4.95, "RPBE": 4.09, "r2SCAN+rVV10": 5.19}, {"member": "TaSi2", "r2SCAN": 5.29, "PBEsol": 5.46, "RPBE": 4.63, "r2SCAN+rVV10": 5.82}], "agreement": {"margin": 0.03, "all methods": {"on_each_member's_sign": {"agree": 6, "disagree": 0}, "on_each_pair's_order": {"agree": 13, "disagree": 0, "too_close_to_tell": 2}}, "PBEsol against r2SCAN": {"on_each_member's_sign": {"agree": 6, "disagree": 0}, "on_each_pair's_order": {"agree": 13, "disagree": 0, "too_close_to_tell": 2}, "mean_difference": 0.417, "mean_absolute_difference_as_percent_of_the_mean_size": 9.4, "mean_absolute_difference_in_changes_between_members_as_percent_of_their_mean_size": 42.5}, "r2SCAN+rVV10 against r2SCAN": {"on_each_member's_sign": {"agree": 6, "disagree": 0}, "on_each_pair's_order": {"agree": 14, "disagree": 0, "too_close_to_tell": 1}, "mean_difference": 0.532, "mean_absolute_difference_as_percent_of_the_mean_size": 12.0, "mean_absolute_difference_in_changes_between_members_as_percent_of_their_mean_size": 5.8}, "RPBE against r2SCAN": {"on_each_member's_sign": {"agree": 5, "disagree": 0}, "on_each_pair's_order": {"agree": 10, "disagree": 0}, "mean_difference": -0.5, "mean_absolute_difference_as_percent_of_the_mean_size": 10.9, "mean_absolute_difference_in_changes_between_members_as_percent_of_their_mean_size": 23.8}}}, {"quantity": "the peak of the rigid traction, in GPa", "methods_and_checks": [{"for": ["TiSi2", "VSi2", "NbSi2", "MoSi2", "TaSi2"], "about": "The work of separation is the energy to part the crystal at a cut, per unit area, and so is the sum of the two new faces' energies. The rigid one moves the two sides apart with no atom relaxed, and the traction is its slope with the opening. r²SCAN relaxed a member in VASP 6.6.1 (a patched build), and any other functional is a single point on its structures, strained to its own lattice but for HSE06 and r²SCAN+rVV10. The main method missed its check against published measurements, most of them taken from abstracts or at second hand: Griffith's toughness was off by 64% (1.3 MPa√m) at the median of 12 measured planes of metallic crystals, and too low in 9, as plastic flow adds to the real one, and the order was right in 60% of the pairs whose measurements differ by over 30%. The plane of lowest toughness was one that is seen to cleave most readily in 36 of 47 crystals."}, {"for": ["CrSi2"], "about": "The work of separation is the energy to part the crystal at a cut, per unit area, and so is the sum of the two new faces' energies. The rigid one moves the two sides apart with no atom relaxed, and the traction is its slope with the opening. r²SCAN relaxed a member in VASP 6.6.1 (a patched build), and any other functional is a single point on its structures, strained to its own lattice but for HSE06 and r²SCAN+rVV10. On the cases calculated so far, the main method missed its check against published measurements, most of them taken from abstracts or at second hand: Griffith's toughness was off by 31% (0.18 MPa√m) at the median of 37 measured planes of brittle crystals, and too low in 25, and the order was right in 92% of the pairs whose measurements differ by over 30%. The plane of lowest toughness was one that is seen to cleave most readily in 36 of 47 crystals."}], "members": [{"member": "TiSi2", "r2SCAN": 31.9, "PBEsol": 32.9, "RPBE": 28.9, "r2SCAN+rVV10": 32.8}, {"member": "VSi2", "note": "From either of two starts, a single point for PBEsol's value kept under half the moments of the state that it repeats, so it may be another magnetic state's. From either of two starts, a single point for RPBE's value kept under half the moments of the state that it repeats, so it may be another magnetic state's. r²SCAN gave the host's atoms at the faces moments of up to 1.29 μB, though the crystal isn't a magnet. It tends to overstate metals' magnetism.", "r2SCAN": 39.0, "PBEsol": 39.6, "RPBE": 35.2, "r2SCAN+rVV10": 40.0}, {"member": "CrSi2", "r2SCAN": 37.4, "PBEsol": 37.5, "r2SCAN+rVV10": 38.6}, {"member": "NbSi2", "note": "From either of two starts, a single point for PBEsol's value kept under half the moments of the state that it repeats, so it may be another magnetic state's. From either of two starts, a single point for RPBE's value kept under half the moments of the state that it repeats, so it may be another magnetic state's. r²SCAN gave the host's atoms at the faces moments of up to 0.24 μB, though the crystal isn't a magnet. It tends to overstate metals' magnetism.", "r2SCAN": 37.0, "PBEsol": 38.0, "RPBE": 34.0, "r2SCAN+rVV10": 38.0}, {"member": "MoSi2", "note": "This crystal was treated as a metal, though r²SCAN gives it a gap of about 0.2 eV, so no hybrid was run.", "r2SCAN": 35.6, "PBEsol": 36.7, "RPBE": 32.6, "r2SCAN+rVV10": 36.7}, {"member": "TaSi2", "r2SCAN": 39.4, "PBEsol": 39.7, "RPBE": 35.7, "r2SCAN+rVV10": 40.5}], "agreement": {"margin": 0.3, "all methods": {"on_each_member's_sign": {"agree": 6, "disagree": 0}, "on_each_pair's_order": {"agree": 13, "disagree": 1, "too_close_to_tell": 1}}, "PBEsol against r2SCAN": {"on_each_member's_sign": {"agree": 6, "disagree": 0}, "on_each_pair's_order": {"agree": 13, "disagree": 1, "too_close_to_tell": 1}, "mean_difference": 0.683, "mean_absolute_difference_as_percent_of_the_mean_size": 1.9, "mean_absolute_difference_in_changes_between_members_as_percent_of_their_mean_size": 15.6}, "r2SCAN+rVV10 against r2SCAN": {"on_each_member's_sign": {"agree": 6, "disagree": 0}, "on_each_pair's_order": {"agree": 15, "disagree": 0}, "mean_difference": 1.05, "mean_absolute_difference_as_percent_of_the_mean_size": 2.9, "mean_absolute_difference_in_changes_between_members_as_percent_of_their_mean_size": 4.0}, "RPBE against r2SCAN": {"on_each_member's_sign": {"agree": 5, "disagree": 0}, "on_each_pair's_order": {"agree": 10, "disagree": 0}, "mean_difference": -3.3, "mean_absolute_difference_as_percent_of_the_mean_size": 9.0, "mean_absolute_difference_in_changes_between_members_as_percent_of_their_mean_size": 12.5}}}, {"quantity": "Griffith's toughness at its least, in MPa√m", "methods_and_checks": [{"for": ["TiSi2", "VSi2", "NbSi2", "MoSi2", "TaSi2"], "about": "The work of separation is the energy to part the crystal at a cut, per unit area, and so is the sum of the two new faces' energies. The rigid one moves the two sides apart with no atom relaxed, and the traction is its slope with the opening. r²SCAN relaxed a member in VASP 6.6.1 (a patched build), and any other functional is a single point on its structures, strained to its own lattice but for HSE06 and r²SCAN+rVV10. The main method missed its check against published measurements, most of them taken from abstracts or at second hand: Griffith's toughness was off by 64% (1.3 MPa√m) at the median of 12 measured planes of metallic crystals, and too low in 9, as plastic flow adds to the real one, and the order was right in 60% of the pairs whose measurements differ by over 30%. The plane of lowest toughness was one that is seen to cleave most readily in 36 of 47 crystals."}, {"for": ["CrSi2"], "about": "The work of separation is the energy to part the crystal at a cut, per unit area, and so is the sum of the two new faces' energies. The rigid one moves the two sides apart with no atom relaxed, and the traction is its slope with the opening. r²SCAN relaxed a member in VASP 6.6.1 (a patched build), and any other functional is a single point on its structures, strained to its own lattice but for HSE06 and r²SCAN+rVV10. On the cases calculated so far, the main method missed its check against published measurements, most of them taken from abstracts or at second hand: Griffith's toughness was off by 31% (0.18 MPa√m) at the median of 37 measured planes of brittle crystals, and too low in 25, and the order was right in 92% of the pairs whose measurements differ by over 30%. The plane of lowest toughness was one that is seen to cleave most readily in 36 of 47 crystals."}], "members": [{"member": "TiSi2", "r2SCAN": 1.12}, {"member": "VSi2", "note": "From either of two starts, a single point for PBEsol's value kept under half the moments of the state that it repeats, so it may be another magnetic state's. From either of two starts, a single point for RPBE's value kept under half the moments of the state that it repeats, so it may be another magnetic state's. r²SCAN gave the host's atoms at the faces moments of up to 1.29 μB, though the crystal isn't a magnet. It tends to overstate metals' magnetism.", "r2SCAN": 1.3}, {"member": "CrSi2", "r2SCAN": 1.23}, {"member": "NbSi2", "note": "From either of two starts, a single point for PBEsol's value kept under half the moments of the state that it repeats, so it may be another magnetic state's. From either of two starts, a single point for RPBE's value kept under half the moments of the state that it repeats, so it may be another magnetic state's. r²SCAN gave the host's atoms at the faces moments of up to 0.24 μB, though the crystal isn't a magnet. It tends to overstate metals' magnetism.", "r2SCAN": 1.39}, {"member": "MoSi2", "note": "This crystal was treated as a metal, though r²SCAN gives it a gap of about 0.2 eV, so no hybrid was run.", "r2SCAN": 1.31}, {"member": "TaSi2", "r2SCAN": 1.45}]}]}